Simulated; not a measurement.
{"formula": "FeNi2Pt", "space_group": "I-4m2", "property": "band gap", "method": {"name": "HSE06, without phonons or spin–orbit coupling", "program": "dft", "known_error": "In our tests HSE06 closed several narrow gaps, of up to 0.3 eV, and an optical one of 0.75 eV. A zero can also be false where the real crystal has a lower symmetry."}, "notes": ["The remaining notes are on the crystal's structure and ground state.", "r²SCAN puts the magnetic metals Cr, Fe and Co too low in energy beside many of their compounds, so one that has been made can seem unstable, most of all where that element is among its competing phases.", "r²SCAN can give a metal moments that are too large, or that the real one lacks, and can choose the wrong order."], "values": {"band_gap_eV": 0.0}, "structure": {"cell": {"a": 3.669, "c": 7.278}, "sites": [["Fe", "2a", 0, 0, 0], ["Ni", "2b", 0, 0, 0.5], ["Ni", "2c", 0, 0.5, 0.25], ["Pt", "2d", 0, 0.5, 0.75]], "relaxed_in": "r²SCAN", "starting_structure": "a calculated one from the Alexandria database"}, "ground_state": {"method": "r²SCAN", "program": "dft", "energy_above_hull_meV_per_atom": 32, "band_gap_eV": 0.0, "band_gap_with_spin_orbit_eV": 0.0, "magnetic_order": "ferromagnetic"}, "notes_on_the_results": {"notes": ["Neither spin has a gap at the Fermi level in HSE06.", "The remaining notes are on the crystal's structure and ground state.", "The crystal lies 32 meV per atom above another structure of this formula, one from Alexandria in space group P4/mmm."]}, "run_times": {"this_property": ["HSE06 single point with band energies (4 atoms, 432 k-points, bands at 8 k-points, spin-polarised): 42 s on 16 vCPUs (Intel Xeon).", "HSE06 single point (4 atoms, 432 k-points, spin-polarised): 32 s on 16 vCPUs (AMD EPYC).", "Together these used 20 vCPU-minutes."]}}